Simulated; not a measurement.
{"formula": "Sc4HfAu5", "space_group": "P4/mmm", "property": "magnetic ground state among collinear orders", "method": {"name": "r²SCAN", "program": "dft", "known_error": "On metals with no moment on V to Ni or in an f shell in our tests, it told rightly whether a magnet has a net moment or is an antiferromagnet in 4 of 7, gave moments to 7 of 18 that have no magnetic order, and made weak magnets' moments several times too large. Its competing phases and elements may have used any of our builds. Put on one zero, their energies agreed within 0.13 meV per atom in nine of ten, but about one magnetic run in fifty ended in another state."}, "notes": ["The moments are spins alone, and a site's is that within a sphere whose radius is about 0.4 of its atom's shortest bond.", "The values with spin–orbit coupling rest on a further run, with no atom moved and the spins started along c. All the others leave it out.", "The polarisation is averaged over about 0.1 eV."], "caution": "Some of these results are doubtful; see the notes after them.", "structure": {"cell": {"a": 3.368, "c": 17.083}, "sites": [["Sc", "2g", 0, 0, 0.2013], ["Sc", "2g", 0, 0, 0.4004], ["Hf", "1a", 0, 0, 0], ["Au", "1d", 0.5, 0.5, 0.5], ["Au", "2h", 0.5, 0.5, 0.1008], ["Au", "2h", 0.5, 0.5, 0.3008]], "relaxed_in": "r²SCAN", "starting_structure": "a calculated one from the Alexandria database"}, "values": {"magnetic_order": "ferromagnetic", "kind_of_order_is_decided_in_this_method": false, "net_moment_μB_per_formula_unit": 0.61, "magnetisation_T": 0.037, "site_moments_μB": {"Hf": 0.3}, "spin_polarisation_at_fermi_level_percent": 7, "with_spin_orbit": {"sizes_of_spin_moments_μB": {"Hf": 0.26}, "net_spin_moment_μB_per_formula_unit": 0.52}, "without_it_on_the_same_k_points": {"sizes_of_spin_moments_μB": {"Hf": 0.29}, "net_spin_moment_μB_per_formula_unit": 0.58}, "list_of_orders": [{"order": "parallel spins", "energy_meV_per_magnetic_atom": 0}, {"order": "spins opposed in none of the Hf–Hf pairs at 3.37 Å and all at 17.08 Å", "energy_meV_per_magnetic_atom": 0.2}, {"order": "spins opposed in 1/4 of the Hf–Hf pairs at 3.37 Å and none at 17.08 Å", "energy_meV_per_magnetic_atom": 11.8}, {"order": "no moments", "energy_meV_per_magnetic_atom": 24}]}, "ground_state": {"method": "r²SCAN", "program": "dft", "energy_above_hull_meV_per_atom": 36}, "notes_on_the_results": {"notes": ["By their coarse meshes of k-points, the list's energies can be several meV off.", "The magnetic order is undecided, since the lowest states are too close to rank with confidence. One of them has opposed spins and no net moment, and the values are for another. DFT often gives a metal weak moments that the real one lacks, so this one's may not be real.", "This is the lowest state found from eight collinear starts. The list's distances and energies, per Hf, are from rougher runs with fewer k-points, on the structure relaxed from parallel spins. With the full k-points, and relaxed only where that promised a gain, the best other state lies within 0.1 meV per Hf of it."]}}